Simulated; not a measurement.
{"formula": "Ba3MgTa2O9", "space_group": "P-3m1", "property": "dielectric response", "method": {"name": "r²SCAN perturbation theory, at 0 K", "program": "dft", "known_error": "In our tests against measurements, in r²SCAN, electronic permittivities under 5, in transition metals' compounds, were typically 10% off (4 crystals), and static ones from 20 to 40 were 16% off (20, mostly measured at room temperature)."}, "notes": ["The indices and the reflectance, at normal incidence, hold well below the gap and above the vibrations, and the polarisability is by Clausius and Mossotti's relation. A single permittivity is a mean over directions, and the single index and the reflectance follow from the mean electronic permittivity. The principal indices are listed lowest first, and the birefringence is their spread.", "Tensors have x along a and y in the plane of a and b, and a Born tensor is that of the atom at its site's listed position, with a row for each direction of the field. An element's sites are numbered in the structure's order.", "The listed frequencies are harmonic, at Γ and transverse, with each degenerate set given once. Stability away from Γ wasn't calculated.", "The values leave out spin–orbit coupling.", "The remaining notes are on the crystal's structure and ground state.", "In a wide-gap oxide of Ti, V, Nb, Ta, Mo or W, the gap in r²SCAN is typically 0 to 15% below the measured edge of absorption, by our tests."], "structure": {"cell": {"a": 5.781, "c": 7.103}, "sites": [["Ba", "1a", 0, 0, 0], ["Ba", "2d", "1/3", "2/3", 0.3363], ["Mg", "1b", 0, 0, 0.5], ["Ta", "2d", "1/3", "2/3", 0.823], ["O", "3e", 0.5, 0, 0], ["O", "6i", 0.1719, 0.8281, 0.6752]], "relaxed_in": "r²SCAN", "starting_structure": "a measured one from the Crystallography Open Database"}, "values": {"static_permittivity": 28.0, "electronic_permittivity": 4.25, "ionic_permittivity": 23.7, "refractive_index": 2.06, "principal_refractive_indices": [2.046, 2.07, 2.07], "birefringence": 0.024, "reflectance_below_the_gap": 0.12, "electronic_polarisability_Å3_per_formula_unit": 25.5, "static_permittivity_tensor": [[30.5, 0, 0], [0, 30.5, 0], [0, 0, 23.0]], "electronic_permittivity_tensor": [[4.29, 0, 0], [0, 4.29, 0], [0, 0, 4.19]], "born_charges_e": [{"site": "Ba1", "mean": 2.73, "tensor": [[3.02, 0, 0], [0, 3.02, 0], [0, 0, 2.16]]}, {"site": "Ba2", "mean": 2.78, "tensor": [[2.64, 0, 0], [0, 2.64, 0], [0, 0, 3.06]]}, {"site": "Mg", "mean": 2.75, "tensor": [[2.71, 0, 0], [0, 2.71, 0], [0, 0, 2.85]]}, {"site": "Ta", "mean": 6.33, "tensor": [[6.51, 0, 0], [0, 6.51, 0], [0, 0, 5.98]]}, {"site": "O1", "mean": -2.87, "tensor": [[-1.88, 0, 0], [0, -3.99, -1.59], [0, -1.25, -2.74]]}, {"site": "O2", "mean": -2.52, "tensor": [[-2.81, 0.47, -0.56], [0.47, -2.27, 0.32], [-0.66, 0.38, -2.48]]}], "infrared_active_frequencies_cm-1": [100, 111, 133, 134, 174, 212, 266, 270, 312, 313, 410, 434, 512, 572, 627, 812], "permittivity_that_each_adds": [0.13, 0.11, 2.19, 3.66, 0.16, 11.7, 0.7, 3.6, 0.0, 0.55, 0.01, 0.03, 0.31, 0.3, 0.27, 0.0], "other_optical_frequencies_cm-1": [100, 103, 156, 170, 183, 210, 260, 265, 382, 430, 575, 790], "highest_polar_longitudinal_frequency_cm-1": 813}, "measured": ["Measured: static permittivity 25 (ceramic, at 10.5 GHz).", "Measured: static permittivity 24.2 (ceramic, at microwave frequency).", "Measured: static permittivity 24 (ceramic, at 10 GHz)."], "ground_state": {"method": "r²SCAN", "program": "dft", "energy_above_hull_meV_per_atom": 0, "magnetic_order": "none"}, "notes_on_the_results": {"notes": ["Of the 23.7 that the ions add to the mean permittivity, 11.7 comes from the vibration at 212 cm⁻¹ (kinetic energy 75% O and 24% Ta), 3.66 from that at 134 cm⁻¹ (62% Ba, 23% Ta and 14% O) and 3.60 from that at 270 cm⁻¹ (64% O, 19% Ta and 15% Mg). The lowest vibration that adds 0.1 or more is at 100 cm⁻¹ (92% Ba), and adds 0.13. The polar vibrations' mean frequency, weighted by what each adds and taken over inverse squares, is 186 cm⁻¹.", "The lowest optical vibration's kinetic energy is 92% Ba, and the highest one's 99% O.", "The structure's symmetry forbids piezoelectricity."]}, "run_times": {"this_property": ["r²SCAN DFPT Γ-point phonons, permittivity and Born charges with their ground state (15 atoms, 4×4×4 k-mesh, 4×4×4 k-mesh for the density and further k-points of its own for the field's response): 30 s on 16 vCPUs (AMD EPYC)."]}}